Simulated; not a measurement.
{"formula": "KMgF3", "space_group": "Pm-3m", "property": "the electronic and static permittivities, Born charges and optical vibrations at Γ", "method": {"name": "the dielectric response, starting from the crystal as relaxed in revPBE+D3", "program": "our DFT code", "run_in": "revPBE+D3", "as_run": ["Our DFT code calculated the response to a field and the vibrations at Γ by perturbation theory in revPBE+D3, for the relaxed crystal."], "by_quantity": ["birefringence: revPBE+D3, of the electrons alone, at long wavelengths; in size", "refractive index: revPBE+D3, of the electrons alone, at long wavelengths"], "in_general": "Perturbation theory gives the electronic permittivity and, except in most magnets, the Born charges. Where it can't take the ground state's functional, another stands in. Harmonic vibrations give the ions' part. Against measurements, r²SCAN's electronic permittivity was typically 5% off (HSE06's 2%), at worst 31% high or 66% low, and the top frequency 3%. Across 120 crystals, r²SCAN's static permittivity was typically 4% off below 20, and 21% above. Our DFT code gives the electrons' response and force constants. A repeat uses VASP. Our own scripts take slopes where runs give only forces or Berry phases, impose symmetry and sum rules, find the modes, and apply Gonze and Lee's formulas."}, "notes": ["Our DFT code calculated the response to a field and the vibrations at Γ by perturbation theory in revPBE+D3, for the relaxed crystal."], "values": {"electronic_permittivity": 2.05, "static_permittivity": 6.7, "refractive_index": 1.433, "birefringence": 0, "lowest_optical_vibration_at_Γ_in_cm⁻¹": 148, "highest_vibration_at_Γ_without_the_longitudinal_shift_in_cm⁻¹": 437, "highest_vibration_at_Γ_with_the_longitudinal_shift_in_cm⁻¹": 532}, "structure": {"cell": {"a": 4.047}, "sites": [["K", "1a", 0, 0, 0], ["Mg", "1b", 0.5, 0.5, 0.5], ["F", "3c", 0, 0.5, 0.5]], "relaxed_in": "revPBE+D3", "starting_structure": "a measured one from the Crystallography Open Database"}, "notes_on_the_results": {"notes": ["Electronic permittivity ε∞, with the ions held: 2.05. Well below the gap and above the vibrations, the mean gives a refractive index of 1.433.", "Born charges in e, as means over directions: K +1.19, Mg +2.02, F −1.07 (principal values −1.30, −0.96 and −0.96).", "Static permittivity, with the ions free and the cell held: 6.70. Of the 4.65 that the ions add to the mean, 2.58 comes from the vibration at 148 cm⁻¹ (kinetic energy 67% K and 27% F), 1.46 from that at 282 cm⁻¹ (52% F and 47% Mg) and 0.61 from that at 437 cm⁻¹ (73% F and 27% Mg). The polar vibrations' mean frequency, weighted by what each adds and taken over inverse squares, is 183 cm⁻¹.", "Optical vibrations at Γ, without the longitudinal shift, in cm⁻¹: 148* (×3), 186 (×3), 282* (×3), 437* (×3). Those marked * are infrared-active. The lowest one's kinetic energy is 67% K and 27% F, and the highest one's 73% F and 27% Mg. With the field that a long polar wave brings, the highest frequency in any direction is 532 cm⁻¹, and that vibration's kinetic energy is 51% F and 47% Mg."]}, "run_times": {"this_calculation": ["Our DFT code, revPBE+D3 DFPT Γ-point phonons, permittivity and Born charges with their ground state (5 atoms, 128 k-points): 9 s on 4 vCPUs (AMD EPYC)."]}}